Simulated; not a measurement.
{"formula": "TiIr4Zn2Ge", "space_group": "P4/mmm", "property": "electric field gradients and quadrupole couplings", "method": {"name": "r²SCAN", "program": "dft", "known_error": "These runs use's own PAW data, which differ from the ground state's."}, "notes": ["The gradients are for atoms at rest. Vzz is the tensor's principal value of largest size. A coupling is the size of eQVzz/h, for the isotope's tabulated quadrupole moment Q (Stone, IAEA, INDC(NDS)-0833, 2021). A site's number counts its element's sites in the structure's order.", "Spin–orbit coupling is left out, which can move the gradients at and beside Ir. In our tests it moved some heavy elements' by next to nothing, and Bi's in Bi₂Se₃ by over half."], "caution": "Some of these results are doubtful; see the notes after them.", "structure": {"cell": {"a": 4.233, "c": 6.192}, "sites": [["Ti", "1a", 0, 0, 0], ["Ir", "4i", 0, 0.5, 0.2571], ["Zn", "1b", 0, 0, 0.5], ["Zn", "1c", 0.5, 0.5, 0], ["Ge", "1d", 0.5, 0.5, 0.5]], "relaxed_in": "r²SCAN", "starting_structure": "a calculated one from the Open Quantum Materials Database"}, "values": {"sites": {"Ti": {"Vzz_1e21_V_per_m2": 0.04}, "Ir": {"Vzz_1e21_V_per_m2": 2.49, "asymmetry": 0.16, "Vzz_axis": "along c", "isotope": "191Ir", "quadrupole_coupling_size_MHz": 49.0, "highest_NQR_line_MHz": 24.6}, "Zn1": {"Vzz_1e21_V_per_m2": -3.13, "asymmetry": 0.0, "isotope": "67Zn", "quadrupole_coupling_size_MHz": 9.24, "highest_NQR_line_MHz": 2.77}, "Zn2": {"Vzz_1e21_V_per_m2": 2.81, "asymmetry": 0.0, "isotope": "67Zn", "quadrupole_coupling_size_MHz": 8.28, "highest_NQR_line_MHz": 2.48}, "Ge": {"Vzz_1e21_V_per_m2": -0.62, "asymmetry": 0.0, "isotope": "73Ge", "quadrupole_coupling_size_MHz": 2.93, "highest_NQR_line_MHz": 0.489}}}, "ground_state": {"method": "r²SCAN", "program": "dft", "energy_above_hull_meV_per_atom": 35, "magnetic_order": "none"}, "notes_on_the_results": {"notes": ["At Ir, a coarser mesh of k-points changes the gradient by 8%.", "By Löwdin's projections in the DFT code, Ir's d orbitals hold 8.24 electrons, and dxy + dx²−y² − (dxz + dyz)/2 − dz² is −0.04, with z along the axis of Vzz. These counts move charge from anions to cations, so they compare only between sites with like neighbours, and to about 0.03 electron. A positive imbalance makes Vzz more positive, but uneven p orbitals, which aren't counted, often outweigh it.", "The gradient at Ir is less sure than the known error says.", "At Ti, Zn1, Zn2 and Ge, a coarser mesh of k-points may change the gradient by up to a quarter, or by 0.04 × 10²¹ V/m² where it is small.", "At Ti the asymmetry comes out as 0.00, and 49Ti's coupling and highest NQR line as 0.233 and 0.05 MHz. Only Vzz is given as a value, and it shows only that the gradient is near zero, since in a metal so small a one may be mostly the k-mesh's noise."]}, "run_times": {"this_property": ["r²SCAN single point with electric field gradients (8 atoms, 3,528 k-points): 91 s on 4 vCPUs (Intel Xeon).", "r²SCAN single point with electric field gradients on a coarser k-mesh as a check (8 atoms, 1,694 k-points): 26 s on 4 vCPUs (Intel Xeon).", "r²SCAN single point (8 atoms, 810 k-points): 23 s on 4 vCPUs (AMD EPYC).", "Together these used 9.3 vCPU-minutes."]}}